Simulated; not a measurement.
{"material": "perovskite SrTiO₃, as a (001) film at +1% biaxial strain", "wanted": "its permittivity, soft modes and gap, as a capacitor's dielectric", "series": ["perovskite SrTiO₃, as a (001) film under biaxial strain: the strain changes", "perovskite SrTiO₃, as a (hkl) film at +1% biaxial strain: the film's plane changes", "perovskite ATiO₃, as a (001) film at +1% biaxial strain: A changes", "perovskite SrMO₃, as a (001) film at +1% biaxial strain: M changes"], "method": "Plane-wave PAW DFT in VASP 6.6.1 (a patched build, r10), at 0 K and without spin, in a neutral periodic cell, Sr₄Ti₄O₁₂. It has a cutoff of 600 eV, mostly the GW potentials, a correction for Pulay stress, and 16 k-points, moved a quarter of a step off Γ. The learned potential PET-MAD searched for distortions from 34 shaken starts, in 2 orientations, and PBEsol relaxed its lowest minimum. Each functional relaxed the atoms and the lattice itself, and went on downhill wherever a vibration at Γ was unstable, alone or with a strain, whose stiffness was taken from the learned potential. So only distortions with this cell's period were tried. The film is a bulk cell with no surfaces, which can stretch and shear out of its plane. Its strain is counted from the stress-free cell's lattice in the same functional, made cubic at its own volume, and is positive in tension. Force constants are by central differences: along all 57 directions in PBEsol, and along the soft and polar ones (10 in r²SCAN+rVV10 and 10 in the LDA) in the others, with PBEsol's between the rest. Optical permittivities and Born charges are by perturbation theory, which VASP doesn't have for meta-GGAs. So each permittivity that is labelled r²SCAN+rVV10 has that functional's structure and forces, but PBEsol's optical part and Born charges on that structure. For fields of 1 MV/cm, the atoms are relaxed at fixed strain under the field's forces on their zero-field Born charges, with the symmetry that the field leaves. Gaps are on a finer mesh through Γ. A hybrid's is for the r²SCAN+rVV10 structure, as PBEsol's gap there plus the hybrid's change from it on a coarse mesh. The dielectric-dependent hybrid is PBE0 with its share of exact exchange set to 1 over PBEsol's mean optical permittivity there.", "definitions": "Permittivities are relative and at fixed strain, for one domain with classical ions at 0 K, and have no part from moving walls, hopping defects or carriers. a, b and c are the conventional axes of the ideal perovskite structure, as this cell deforms them. Where it shears them, values along a, b and c are along the three perpendicular directions that lie nearest to them. A mean is a third of the trace. A numerical range is for every force constant being 0.1 eV/Å² stiffer or softer, and a permittivity is given as over a value where a direction that carries a dipole is too flat to resolve. The permittivity between two fields is the change in electric displacement over the change in field, each applied to the relaxed cell. An axis's soft mode is the lowest transverse vibration that gives at least a tenth of the ions' permittivity along it, or else the one that gives most. Where several give about a tenth, a slight change in the forces can change which that is. Even with no strain, a film's plane can split equal vibrations, and so their share. A negative frequency is an imaginary one. A polar distortion is one that allows a polarisation which the ions on their ideal sites wouldn't, and may be only a dopant's off-centring. Shifts are from the nearest ideal sites, less the anions' mean shift. Their polarisation has no part from the electrons, and includes that of the atoms that move around a dopant or vacancy, which isn't ferroelectricity. Space groups hold within 0.012 Å, and coordinations are Hoppe's effective ones. A cell's framework is the bonds of the cations on Ti's sites, up to 1.3 times each one's mean length. The cell counts as its phase while it keeps most of the ideal framework's bonds, gains few others, and keeps roughly its shape, so it may be tilted, distorted, or rebuilt around a dopant.", "known_errors": ["Against measurements, where the first method is judged by marks that were set beforehand. In these checks alone, a cell with any polar distortion counts as having a 1/ε of 0, since none of the measured crystals is ferroelectric.", "1/ε of titanates and KTaO₃ at room temperature, in r²SCAN+rVV10, PBEsol and the LDA: 5 values are off by a mean 46%, 61% and 32%, or with signs −43%, −61% and −12% (mark 20%). That misses. Scored again afterwards, with each polar cell's own permittivity: 5 values are off by a mean 36%, 42% and 32%, or with signs −33%, −41% and −12%.", "1/ε of rutile, titanates and BaZrO₃ under 50 K, in r²SCAN+rVV10, PBEsol and the LDA: 6 values are off by a mean 32%, 49% and 31%, or with signs −27%, −49% and −2.7% (mark 20%). That misses.", "1/ε between undoped oxides or their axes, in r²SCAN+rVV10, PBEsol and the LDA: 20 changes are off by 23%, 24% and 26% of their mean size (mark 50%); the sign is right in 20, 20 and 20 of 20 (mark 80%). That passes. Scored again afterwards, with each polar cell's own permittivity: 20 changes are off by 24%, 26% and 26% of their mean size; the sign is right in 20, 19 and 20 of 20.", "Whether a crystal, alloy or strained film is ferroelectric when cold, in r²SCAN+rVV10, PBEsol and the LDA: it's right in 17, 15 and 17 of 19 (mark 80%). That passes.", "Anatase's soft mode under strain, with no measurement on strained rutile, in r²SCAN+rVV10, PBEsol and the LDA: 3 changes are off by 113%, 121% and 62% of their mean size (mark 50%); the sign is right in 3, 3 and 3 of 3 (mark 100%). That misses.", "SrTiO₃'s permittivity between ±1 MV/cm at room temperature, from a fit that is probably extrapolated, and which of two directions in rutile a field lowers more, in r²SCAN+rVV10, PBEsol and the LDA: 1 value is off by 39%, 54% and 17%, or with signs 39%, 54% and 17% (mark 30%); the sign is right in 1, 1 and 1 of 1 (mark 100%). That misses.", "Undoped oxides' soft modes at room temperature, in r²SCAN+rVV10, PBEsol and the LDA: 11 values are off by a mean 17%, 27% and 15%, or with signs −14%, −27% and −9% (mark 15%). That misses.", "Lattice constants from rutile to RuO₂, IrO₂ and SnO₂, in r²SCAN+rVV10, PBEsol and the LDA: 6 changes are off by 10%, 17% and 16% of their mean size (mark 20%); the sign is right in 6, 6 and 6 of 6 (mark 100%). That passes.", "Undoped oxides' lattice constants at room temperature, in r²SCAN+rVV10, PBEsol and the LDA: 12 values are off by a mean 0.2%, 0.3% and 1.2%, or with signs −0.2%, −0.3% and −1.2% (mark 0.5%). That passes.", "Undoped oxides' optical permittivity, which for the first method is PBEsol's on its structure, in r²SCAN+rVV10, PBEsol and the LDA: 7 values are off by a mean 15%, 16% and 15%, or with signs 15%, 16% and 15% (mark 10%). That misses.", "Undoped oxides' gaps, mostly optical ones, in HSE06, the dielectric-dependent hybrid, r²SCAN+rVV10, PBEsol and the LDA: 18 values are off by a mean 8%, 6%, 29%, 42% and 40%, or with signs −2.6%, 3.0%, −29%, −42% and −40% (mark 10%); 11 changes are off by 38%, 20%, 38%, 48% and 43% of their mean size (mark 50%); the sign is right in 10, 11, 10, 9 and 10 of 11 (mark 80%). That passes.", "Undoped SrTiO₃ is slightly ferroelectric here in r²SCAN+rVV10 and PBEsol, but not in the LDA, so a change that undoes this can raise its permittivity. The real crystal isn't polar even when cold, because of its ions' quantum motion, which is left out here.", "A ferroelectric cell's permittivity is that of one frozen domain. So a dopant or strain that makes it more polar can lower it here, and yet raise it at room temperature, by bringing the Curie point nearer. No such permittivity has a check against measurements.", "A finer k-mesh moved a soft mode's force constant by up to 0.1 eV/Å² in rutile, anatase and SrTiO₃, which is about 3% of a permittivity of 100, and 30% of one of 1,000. Equivalent axes can differ by as much. Four cases were repeated whole on finer meshes, which moved their gaps by under 1%.", "In the first 63 repeats in Quantum ESPRESSO, with other potentials, PBEsol's 1/ε differed by a median 3%. Soft crystals differed more: KTaO₃'s permittivity was about 330 here and 2,500 there, and BaO's 109 and 75.", "The learned potential slightly favours polar forms. Of the first 135 cells that were searched again from another seed, two ended lower, by 1 and 4 meV per formula unit. "], "doubts": ["Some of these results are doubtful; see the notes after them."], "static_permittivity_normal_to_the_film": {"r²SCAN+rVV10": 204, "PBEsol": 248, "LDA": 172}, "static_permittivity_along_a_b_c": {"r²SCAN+rVV10": [134, 134, 204], "PBEsol": [129, 129, 248], "LDA": [303, 303, 172]}, "mean_static_permittivity": {"r²SCAN+rVV10": 157, "PBEsol": 169, "LDA": 259}, "principal_static_permittivities": {"r²SCAN+rVV10": [75.4, 193, 204], "PBEsol": [66.5, 191, 248], "LDA": [115, 172, 491]}, "optical_permittivity_along_a_b_c": {"PBEsol on the r²SCAN+rVV10 structure": [5.97, 5.97, 6.23], "PBEsol": [5.91, 5.91, 6.18], "LDA": [6.11, 6.11, 6.29]}, "normal to the film": {"static_permittivity's_numerical_range": {"r²SCAN+rVV10": [185, 243], "PBEsol": [210, 453], "LDA": [158, 196]}, "permittivity_between_fields_of_±1_MV_per_cm": {"r²SCAN+rVV10": 150, "PBEsol": 160, "LDA": 139}, "polarisation_gained_in_each_field_uC_per_cm2": {"r²SCAN+rVV10": [13.2, 13.2], "PBEsol": [14.06, 14.06], "LDA": [12.26, 12.26]}, "energy_stored_in_each_field_J_per_cm3": {"r²SCAN+rVV10": [5.73, 5.73], "PBEsol": [5.81, 5.81], "LDA": [5.52, 5.52]}}, "soft_mode_along_a_b_c_per_cm": {"r²SCAN+rVV10": [33, 33, 53], "PBEsol": [32, 32, 46], "LDA": [19, 19, 60]}, "its_share_of_the_ions'_permittivity": {"r²SCAN+rVV10": [0.32, 0.32, 0.12], "PBEsol": [0.43, 0.43, 0.29], "LDA": [0.62, 0.62, 0.15]}, "the_cell's_lowest_and_highest_optical_vibration_per_cm": {"PBEsol": [32, 814]}, "gap_eV": {"r²SCAN+rVV10": 2.5, "PBEsol": 2.17, "LDA": 2.09, "HSE06": 3.62, "dielectric-dependent hybrid": 3.59}, "dielectric-dependent_hybrid's_share_of_exact_exchange": 0.165, "space_group": {"r²SCAN+rVV10": "Ima2, with a polar distortion", "PBEsol": "Ima2, with a polar distortion", "LDA": "Ima2, with a polar distortion"}, "a_b_c_A": {"r²SCAN+rVV10": [3.936, 3.936, 3.868], "PBEsol": [3.932, 3.932, 3.857], "LDA": [3.892, 3.892, 3.824]}, "angles_deg": {"r²SCAN+rVV10": [90.0, 90.0, 90.0], "PBEsol": [90.0, 90.0, 90.0], "LDA": [90.0, 90.0, 90.0]}, "volume_per_formula_unit_A3": {"r²SCAN+rVV10": 59.93, "PBEsol": 59.63, "LDA": 57.93}, "mean_polar_shift_of_Ti_along_a_b_c_A": {"r²SCAN+rVV10": [-0.082, 0.082, 0.0], "PBEsol": [-0.09, 0.091, 0.0], "LDA": [-0.065, 0.066, 0.0]}, "polarisation_of_the_ions'_shifts_by_formal_charges_uC_per_cm2": {"r²SCAN+rVV10": 17.2, "PBEsol": 19.5, "LDA": 14.5}, "mean_angle_at_the_anions_that_join_octahedra_deg": {"r²SCAN+rVV10": 171.4, "PBEsol": 169.4, "LDA": 169.5}, "as_a_film": {"normal_along_a_b_c": [0.0, 0.0, 1.0], "mean_stress_in_the_plane_GPa": {"r²SCAN+rVV10": 2.4, "PBEsol": 2.0, "LDA": 2.6}, "energy_over_the_stress-free_cell_meV_per_formula_unit": {"r²SCAN+rVV10": 8.6, "PBEsol": 6.8, "LDA": 10.3}}, "what_explains_them_in_r²SCAN+rVV10": {"by_element": {"Sr": {"mean_bond_A": 2.748, "shortest_bond_A": 2.635, "coordination": 11.5, "largest_shift_A": 0.09, "mean_PBEsol_born_charge_along_a_b_c_e": [2.57, 2.57, 2.52]}, "Ti": {"mean_bond_A": 1.947, "shortest_bond_A": 1.888, "coordination": 5.8, "largest_shift_A": 0.12, "mean_PBEsol_born_charge_along_a_b_c_e": [6.64, 6.64, 7.2]}, "O": {"largest_shift_A": 0.15, "mean_PBEsol_born_charge_along_a_b_c_e": [-3.07, -3.07, -3.24]}}, "framework's_bonds": {"ideal": 24, "lost": 0, "new": 0}, "valence_edge": {"over_the_mean_potential_at_the_oxygen_cores_eV": 122.16, "elements'_shares": {"O": 0.98}}, "conduction_edge": {"over_the_mean_potential_at_the_oxygen_cores_eV": 124.66, "elements'_shares": {"Ti": 0.93}}}, "changes": {"from": "perovskite SrTiO₃, as a (001) film at 0% biaxial strain", "1000 over the static permittivity normal to the film": {"r²SCAN+rVV10": 3.3, "PBEsol": 0.4, "LDA": 4.1, "methods_agree_on_the_sign": "yes"}, "1000 over the mean static permittivity": {"r²SCAN+rVV10": 4.3, "PBEsol": 1.9, "LDA": 3.4, "methods_agree_on_the_sign": "yes"}, "the permittivity between fields of ±1 MV/cm normal to the film": {"r²SCAN+rVV10": -97.0, "PBEsol": -98.0, "LDA": -108.0, "methods_agree_on_the_sign": "yes"}, "the gap, in eV": {"r²SCAN+rVV10": 0.1, "PBEsol": 0.05, "LDA": 0.13, "HSE06": 0.11, "dielectric-dependent hybrid": 0.15, "methods_agree_on_the_sign": "yes"}}, "r²SCAN+rVV10_structure": {"cell_A": [[3.936, 0.0, 3.868], [-3.936, 0.0, 3.868], [0.0, -7.873, 0.0]], "fractional_positions": {"Sr": "0.9954 0.0046 0.4959; 0.9959 0.0041 0.9953; 0.4959 0.5041 0.4953; 0.4954 0.5046 0.9959", "Ti": "0.9933 0.5067 0.7433; 0.9933 0.5067 0.2433; 0.4933 0.0067 0.7433; 0.4933 0.0067 0.2433", "O": "0.0158 0.5104 0.5040; 0.9896 0.4842 0.0040; 0.2671 0.2592 0.7527; 0.4896 0.9842 0.5040; 0.2408 0.2329 0.2527; 0.5158 0.0104 0.0040; 0.2412 0.7588 0.7676; 0.2676 0.7324 0.2413; 0.7676 0.2324 0.7413; 0.7408 0.7329 0.7527; 0.7412 0.2588 0.2676; 0.7671 0.7592 0.2527"}}, "notes_on_the_results": {"doubts": ["In PBEsol a vibration that carries a dipole is so soft that the static permittivity normal to the film is uncertain by more than 20%.", "In r²SCAN+rVV10, PBEsol and the LDA the cell is polar, so its permittivity may be a frozen ferroelectric's, and far from that at room temperature.", "In the LDA a vibration is so flat that the space group, and the directions of any tilts or polarisation, aren't settled."]}, "run_times": ["a search with the learned potential PET-MAD, 2 runs (20 atoms): 128 to 157 s each on 16 vCPUs (AMD EPYC).", "PBEsol relaxation in VASP, 4 runs (20 atoms): 125 to 316 s each on 16 vCPUs (AMD EPYC).", "PBEsol forces on displaced atoms in VASP, 5 runs (20 atoms): 652 to 1,289 s each on 16 vCPUs (AMD EPYC).", "r²SCAN+rVV10 relaxation in VASP, 3 runs (20 atoms): 293 to 1,237 s each on 16 vCPUs (AMD EPYC).", "PBEsol permittivity and Born charges by perturbation theory in VASP, 3 runs (20 atoms): 888 to 1,308 s each on 16 vCPUs (AMD EPYC).", "r²SCAN+rVV10 forces on displaced atoms in VASP, 5 runs (20 atoms): 593 to 1,012 s each on 16 vCPUs (AMD EPYC, Intel Xeon).", "r²SCAN+rVV10 relaxation under constant forces in VASP, 2 runs (20 atoms): 560 to 1,222 s each on 16 vCPUs (AMD EPYC, Intel Xeon).", "r²SCAN+rVV10 levels on a fine mesh in VASP (20 atoms): 378 s on 16 vCPUs (Intel Xeon).", "PBEsol relaxation under constant forces in VASP (20 atoms): 198 s on 16 vCPUs (Intel Xeon).", "PBEsol levels on a fine mesh in VASP, 3 runs (20 atoms): 176 to 262 s each on 16 vCPUs (AMD EPYC).", "LDA relaxation in VASP, 2 runs (20 atoms): 253 to 856 s each on 16 vCPUs (AMD EPYC).", "LDA forces on displaced atoms in VASP, 3 runs (20 atoms): 135 to 815 s each on 16 vCPUs (AMD EPYC).", "LDA permittivity and Born charges by perturbation theory in VASP (20 atoms): 1,178 s on 16 vCPUs (AMD EPYC).", "LDA relaxation under constant forces in VASP (20 atoms): 356 s on 16 vCPUs (AMD EPYC).", "LDA levels on a fine mesh in VASP (20 atoms): 198 s on 16 vCPUs (AMD EPYC).", "HSE06 single point in VASP, 2 runs (20 atoms): 371 to 405 s each on 32 vCPUs (AMD EPYC).", "dielectric-dependent hybrid single point in VASP (20 atoms): 338 s on 32 vCPUs (AMD EPYC)."]}